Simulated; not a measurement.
{"formula": "LaCuS2", "space_group": "P2_1/c", "property": "point defect", "of": {"defect": "Mg on Cu's site"}, "method": {"name": "HSE06 supercell at one k-point, with the atoms held where r²SCAN left them after a search in PBEsol, and corrected for its size", "program": "VASP 6.6.1, with our DFT code for the band gap and the permittivities, and pydefect 0.10.1 for the correction", "known_error": "Twenty donors' levels were 0.13 eV from measured ones on average, but the eight deeper than 0.1 eV were 0.3 off and the worst 1.2."}, "notes": ["Charges from +1 to −1 were calculated, in a supercell of 48 atoms whose images lie 9.9 Å apart. There, at one mean-value k-point, away from Γ, VASP relaxed nine defect structures with PBEsol, and then, with r²SCAN, the best at each charge that the defect held. A relaxation stops, often at its first step in the second functional, once it is predicted to gain under 4 meV more in the first or 8 meV in the second, and that gain is counted. One that runs out of steps may have up to 50 meV left. The size correction (after Kumagai and Oba) uses a static permittivity of 16.2 to 20.0 by axis.", "Only the nearest neighbours are listed, so longer bonds may be left out.", "A shallow level's depth isn't the hybrid's own, since the model takes its mass and permittivity from the study in r²SCAN.", "The remaining notes are on the crystal's structure and ground state.", "A real form can lie above another if it is made at high pressure or temperature. DFT can also misrank two forms, as r²SCAN puts rutile above anatase, and hcp Co above bcc.", "r²SCAN puts Cu's and Ag's filled d levels too high, so such a compound's gap is typically 0.6 to 1.1 eV too narrow, and can close."], "caution": "Some of these results are doubtful; see the notes after them.", "values": {"host_band_gap_eV": 2.19, "stable_charges": [1, 0], "further_charges_may_be_stable": true, "transition_levels": [{"charges": "+1/0", "above_valence_band_eV": 2.17, "below_conduction_band_eV": 0.02, "kind": "shallow donor"}]}, "structure": {"cell": {"a": 6.618, "b": 7.311, "c": 6.929, "beta": 98.05}, "sites": [["La", "4e", 0.1898, 0.0534, 0.301], ["Cu", "4e", 0.4258, 0.6608, 0.4496], ["S", "4e", 0.092, 0.7261, 0.4984], ["S", "4e", 0.4156, 0.1173, 0.725]], "relaxed_in": "r²SCAN", "starting_structure": "a measured one from the Crystallography Open Database"}, "ground_state": {"method": "r²SCAN", "program": "our DFT code", "energy_above_hull_meV_per_atom": 12, "magnetic_order": "none"}, "notes_on_the_results": {"notes": ["VASP then ran HSE06 on three of the defect's structures and on the perfect cell, with the atoms held. Those are the states that were stable in r²SCAN or might become so, and the hybrid hasn't tested any other charge. The valence-band top is the perfect cell's highest level, moved by r²SCAN's step from its k-point to the true top, and the gap of 2.2 eV is HSE06's by our DFT code.", "As the Fermi level rises through the gap, the defect's charge goes from +1 to 0. (+1/0) is shallow: no deeper state of its electron was found, and a hydrogen-like model with a calculated band mass of 0.6 free-electron masses binds it by roughly 0.024 eV. No negative state was found to be stable in the gap (though the crossing (+1/−1) lies only 0.08 eV inside the conduction band).", "Counting from the valence-band top, the study from r²SCAN's energies, in the same gap, has (+1/0) shallow, about 0.024 eV from the conduction-band bottom by a hydrogen-like model.", "At a charge of +1, it has 4 S at 2.36 to 2.56 Å and 1 Cu at 2.86 Å, where Cu had 4 S at 2.33 to 2.56 Å and 1 Cu at 2.61 Å, and lies 0.4 Å off the site.", "Much of the conduction-band bottom lies on La, whose 4f levels r²SCAN misplaces, so the defect's levels are less sure than usual. At a charge of −1 the extra electrons spread widely from each of the search's usual starting structures that settled in PBEsol, whose conduction band lies too low. So four distorted starting structures were relaxed again at a k-point where that band lies 0.16 eV higher. None gave a settled structure with those electrons localised in the gap. A DX centre isn't ruled out.", "The remaining notes are on the crystal's structure and ground state.", "The crystal lies 12 meV per atom above another structure of this formula, one from our own calculations in space group Pnma."]}, "run_times": {"this_property": ["Our DFT code, r²SCAN single point (16 atoms, 36 k-points): 17 s on 4 vCPUs (AMD EPYC).", "Our DFT code, HSE06 single point (16 atoms, 36 k-points): 2.6 min on 16 vCPUs (AMD EPYC).", "Our DFT code, r²SCAN single point with band energies (16 atoms, 60 k-points, bands at 4 k-points): 18 s on 4 vCPUs (AMD EPYC).", "Our DFT code, r²SCAN DFPT Γ-point phonons, permittivity and Born charges with their ground state (16 atoms, 48 k-points, 5×5×5 k-mesh for the density and further k-points of its own for the field's response): 2.1 min on 16 vCPUs (AMD EPYC).", "pydefect, finite-size charge corrections, 10 runs: 2 to 3 s each on 4 vCPUs, summing to 21 s.", "Its runs, timed or not, include those on the perfect crystal, and the semilocal search for the defect's structures."]}}